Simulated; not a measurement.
{"formula": "Cs3KIn2Cl6", "space_group": "C2/m", "property": "refractive index and optical absorption", "method": {"name": "r²SCAN+rVV10 by independent particles, moved to HSE06's gap, without excitons, local fields, phonons or spin–orbit coupling", "program": "dft", "known_error": "In our tests on 54 crystals with direct gaps over 1.2 eV, it missed the refractive index measured below the gap by 3% on average, while Abbe numbers were about a quarter too high, and absorption near the edge was often only half the measured."}, "notes": ["The onsets share the error of HSE06's gap. In our tests on 31 oxides and halides of Zn, Cd, Ga, In, Ge, Sn or Sb, HSE06's gap was nearly always narrower than the measured one, by 0.55 eV on average.", "Coordinates of k are in the reciprocal axes of the conventional cell.", "The remaining notes are on the crystal's structure and ground state.", "The gap of a halide in r²SCAN+rVV10 is typically 25 to 35% too narrow, by our tests."], "structure": {"cell": {"a": 8.125, "b": 14.045, "c": 8.021, "beta": 109.63}, "sites": [["Cs", "2a", 0, 0, 0], ["Cs", "4g", 0, 0.3295, 0], ["K", "2d", 0, 0.5, 0.5], ["In", "4h", 0, 0.1657, 0.5], ["Cl", "4i", 0.2485, 0, 0.7266], ["Cl", "8j", 0.2372, 0.336, 0.7207]], "relaxed_in": "r²SCAN+rVV10", "starting_structure": "a calculated one from the Alexandria database"}, "values": {"refractive_index_at_long_wavelengths": 1.77, "electronic_permittivity": 3.14, "refractive_index_at_589_nm": 1.82, "birefringence_at_long_wavelengths": 0.006, "birefringence_at_589_nm": 0.001, "abbe_number": 21, "onset_of_direct_absorption_at_1_per_μm_eV": 4.18, "onset_above_band_gap_eV": 0.33, "onset_of_direct_absorption_at_10_per_μm_eV": 4.48, "direct_absorption_at_589_nm_per_μm": 0, "efficiency_of_an_ideal_solar_cell_0.5_μm_thick_by_direct_absorption_percent": 0.0}, "ground_state": {"method": "r²SCAN+rVV10", "program": "dft", "energy_above_hull_meV_per_atom": 98, "magnetic_order": "none"}, "notes_on_the_results": {"notes": ["Every transition is moved up by 0.62 eV, which makes the least direct gap 3.87 eV, as in HSE06. That is also its band gap, to within 0.02 eV.", "The transition across r²SCAN+rVV10's least direct gap, at the zone-boundary point k = (0, 0, 0.5), is forbidden or nearly so: its Kane energy 2|p|²/m is under 0.01 eV. The first transition at that point whose mean Kane energy is 1 eV or more lies 0.29 eV higher.", "Direct absorption that is under 1 per μm, but can still matter in a thick piece, begins at the least direct gap of 3.87 eV.", "Some polarisation reaches 1 per μm at 4.15 eV, and at 4.41 eV all of them do, a spread of 0.26 eV. The first polarisation lies perpendicular to the ab plane and the last along a, 89° apart.", "Up to 11 eV, the mean ε₂, smoothed by 0.1 eV, has peaks of 2.7 at 5.1 eV, 3.8 at 6.3 eV and 2.0 at 9.6 eV."]}, "run_times": {"this_property": ["HSE06 single point with band energies (12 atoms, 18 k-points, bands at 5 k-points): 22 s on 16 vCPUs (Intel Xeon).", "r²SCAN+rVV10 single point with independent-particle optics (12 atoms, 36 k-points, 126 bands, k·p interpolation between the k-points): 90 s on 4 vCPUs (Intel Xeon).", "r²SCAN+rVV10 single point with independent-particle optics (12 atoms, 36 k-points, 1 k-point for the optics, 30 empty bands): 57 s on 4 vCPUs (Intel Xeon).", "Together these used 16 vCPU-minutes."]}}